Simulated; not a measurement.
{"material": "amorphous GaLaO₃ on 4H-SiC", "family": "amorphous insulators on GaN and silicon carbide", "design": {"channel": "4H-SiC", "host": "La", "guest": "Ga", "share": 0.5, "nitrogen": 0}, "what": "one periodic stack of amorphous GaLaO₃ and 4H-SiC(0001), with two interfaces", "formula": "Ga19La19C120H24O69Si120", "method": "Quenched from the melt with the learned potential PET-MAD, and partly relaxed in r²SCAN with the channel's inner planes held. The barriers use this stack's line-up, HSE06 edges for the channel, and dielectric-dependent PBE0 edges for the vibrating glass. The channel is two mirrored halves, whose backs are capped with hydrogen and face each other across a gap.", "check_against_measurements": {"summary": "Barriers for holes were compared with 18 photoemission values from three groups, mostly of simple oxides on GaN. A change of insulator within one group's values was 0.63 eV off, against 1.03 eV for predicting no change, but among the metal oxides alone it was hardly better than predicting no change. Barriers for electrons failed the same check (1.6 eV off, no better than no change), and oxynitrides, the interface's own dipole and the other properties are unchecked.", "properties": {"barrier for holes": {"bar": "missed, with an error in a change of 0.63 eV, where 0.5 was allowed and predicting no change gives 1.03", "least_change_taken_as_resolved": "0.65 eV"}}, "failed": {"barrier for electrons": "an error in a change of 1.63 eV, against a bar of 0.50 and 1.60 for predicting no change"}}, "known_limit": "Against 12 measured cases on GaN and SiC, ten of this method's conduction edges were within about 0.8 eV, as often high as low. MgO's was about 3 eV too low, and that of an oxide of Al and Ti 1.5 eV too high. So a change in the barrier for electrons between insulators was no better than predicting none.", "caveats": ["By our own rule, a cell is partly crystallised if its cations' strongest Bragg peak is over half a perfect crystal's. Glassy ones have 0.15 to 0.4 of it, and some lie between.", "The hybrid's gaps of these glasses can miss those of real films by about 2 eV either way. Silica's is 9.9 eV against a measured 8.9 (Afanas'ev and Stesmans, 2000), and MgO's barriers on GaN are 2.3 eV for holes and 0.1 for electrons, against a measured 1.2 and 2.8 (Supardan and colleagues, 2019)."], "quench_ps": 13.8, "partly_crystallised": false, "strongest_bragg_peak_of_the_cations": 0.226, "barriers_ev": {"electrons": -0.164, "holes": 2.303}, "r2scan_gap_at_one_k_point_ev": 2.027, "largest_force_left_ev_angstrom": 0.534, "structure_from_learned_potential": {"lattice_angstrom": [[9.228, 5.328, 0.0], [-9.228, 5.328, 0.0], [0.0, 0.0, 45.426]], "sites_fractional": [["Si", 0.0022, 0.503, 0.6039], ["Si", 0.1674, 0.8397, 0.6036], ["Si", 0.9959, 0.9987, 0.6037], ["Si", 0.1628, 0.3322, 0.6023], ["Si", 0.3324, 0.6649, 0.6026], ["Si", 0.3363, 0.1715, 0.6028], ["Si", 0.5028, 0.5008, 0.6019], ["Si", 0.6633, 0.8285, 0.604], ["Si", 0.498, 0.9983, 0.6048], ["Si", 0.6701, 0.3396, 0.6032], ["Si", 0.8355, 0.6701, 0.6035], ["Si", 0.828, 0.1633, 0.6037], ["C", 0.1675, 0.6706, 0.5903], ["C", 0.3349, 0.0032, 0.59], ["C", 0.1655, 0.1661, 0.5899], ["C", 0.3321, 0.4981, 0.5891], ["C", 0.4992, 0.833, 0.5899], ["C", 0.5019, 0.3348, 0.5887], ["C", 0.668, 0.6674, 0.5889], ["C", 0.8296, 0.998, 0.5902], ["C", 0.6642, 0.1669, 0.5904], ["C", 0.8369, 0.5036, 0.5896], ["C", 0.0011, 0.8363, 0.5893], ["C", 0.9964, 0.3326, 0.5898], ["Si", 0.1665, 0.6675, 0.5481], ["Si", 0.3337, 0.0005, 0.5481], ["Si", 0.1664, 0.1663, 0.5479], ["Si", 0.3331, 0.4996, 0.5476], ["Si", 0.5, 0.8335, 0.5481], ["Si", 0.5004, 0.3335, 0.5475], ["Si", 0.6671, 0.667, 0.5477], ["Si", 0.8324, 0.9994, 0.5482], ["Si", 0.666, 0.1665, 0.5483], ["Si", 0.834, 0.5007, 0.548], ["Si", 0.0002, 0.8339, 0.5479], ["Si", 0.9989, 0.3331, 0.548], ["C", 0.1667, 0.5, 0.5341], ["C", 0.3333, 0.8333, 0.5341], ["C", 0.1667, 1.0, 0.5341], ["C", 0.3333, 0.3333, 0.5341], ["C", 0.5, 0.6667, 0.5341], ["C", 0.5, 0.1667, 0.5341], ["C", 0.6667, 0.5, 0.5341], ["C", 0.8333, 0.8333, 0.5341], ["C", 0.6667, 1.0, 0.5341], ["C", 0.8333, 0.3333, 0.5341], ["C", 0.0, 0.6667, 0.5341], ["C", 0.0, 0.1667, 0.5341], ["Si", 0.1667, 0.5, 0.4924], ["Si", 0.3333, 0.8333, 0.4924], ["Si", 0.1667, 1.0, 0.4924], ["Si", 0.3333, 0.3333, 0.4924], ["Si", 0.5, 0.6667, 0.4924], ["Si", 0.5, 0.1667, 0.4924], ["Si", 0.6667, 0.5, 0.4924], ["Si", 0.8333, 0.8333, 0.4924], ["Si", 0.6667, 1.0, 0.4924], ["Si", 0.8333, 0.3333, 0.4924], ["Si", 0.0, 0.6667, 0.4924], ["Si", 0.0, 0.1667, 0.4924], ["C", 0.1667, 0.6667, 0.4785], ["C", 0.3333, 0.0, 0.4785], ["C", 0.1667, 0.1667, 0.4785], ["C", 0.3333, 0.5, 0.4785], ["C", 0.5, 0.8333, 0.4785], ["C", 0.5, 0.3333, 0.4785], ["C", 0.6667, 0.6667, 0.4785], ["C", 0.8333, 0.0, 0.4785], ["C", 0.6667, 0.1667, 0.4785], ["C", 0.8333, 0.5, 0.4785], ["C", 0.0, 0.8333, 0.4785], ["C", 0.0, 0.3333, 0.4785], ["Si", 0.1667, 0.6667, 0.437], ["Si", 0.3333, 0.0, 0.437], ["Si", 0.1667, 0.1667, 0.437], ["Si", 0.3333, 0.5, 0.437], ["Si", 0.5, 0.8333, 0.437], ["Si", 0.5, 0.3333, 0.437], ["Si", 0.6667, 0.6667, 0.437], ["Si", 0.8333, 0.0, 0.437], ["Si", 0.6667, 0.1667, 0.437], ["Si", 0.8333, 0.5, 0.437], ["Si", 0.0, 0.8333, 0.437], ["Si", 0.0, 0.3333, 0.437], ["C", 1.0, 0.5, 0.4233], ["C", 0.1667, 0.8333, 0.4233], ["C", 0.0, 0.0, 0.4233], ["C", 0.1667, 0.3333, 0.4233], ["C", 0.3333, 0.6667, 0.4233], ["C", 0.3333, 0.1667, 0.4233], ["C", 0.5, 0.5, 0.4233], ["C", 0.6667, 0.8333, 0.4233], ["C", 0.5, 1.0, 0.4233], ["C", 0.6667, 0.3333, 0.4233], ["C", 0.8333, 0.6667, 0.4233], ["C", 0.8333, 0.1667, 0.4233], ["Si", 1.0, 0.5, 0.3816], ["Si", 0.1667, 0.8333, 0.3816], ["Si", 0.0, 0.0, 0.3816], ["Si", 0.1667, 0.3333, 0.3816], ["Si", 0.3333, 0.6667, 0.3816], ["Si", 0.3333, 0.1667, 0.3816], ["Si", 0.5, 0.5, 0.3816], ["Si", 0.6667, 0.8333, 0.3816], ["Si", 0.5, 1.0, 0.3816], ["Si", 0.6667, 0.3333, 0.3816], ["Si", 0.8333, 0.6667, 0.3816], ["Si", 0.8333, 0.1667, 0.3816], ["C", 0.1667, 0.6667, 0.3677], ["C", 0.3333, 0.0, 0.3677], ["C", 0.1667, 0.1667, 0.3677], ["C", 0.3333, 0.5, 0.3677], ["C", 0.5, 0.8333, 0.3677], ["C", 0.5, 0.3333, 0.3677], ["C", 0.6667, 0.6667, 0.3677], ["C", 0.8333, 0.0, 0.3677], ["C", 0.6667, 0.1667, 0.3677], ["C", 0.8333, 0.5, 0.3677], ["C", 0.0, 0.8333, 0.3677], ["C", 0.0, 0.3333, 0.3677], ["H", 0.1667, 0.6667, 0.3441], ["H", 0.3333, 0.0, 0.3441], ["H", 0.1667, 0.1667, 0.3441], ["H", 0.3333, 0.5, 0.3441], ["H", 0.5, 0.8333, 0.3441], ["H", 0.5, 0.3333, 0.3441], ["H", 0.6667, 0.6667, 0.3441], ["H", 0.8333, 0.0, 0.3441], ["H", 0.6667, 0.1667, 0.3441], ["H", 0.8333, 0.5, 0.3441], ["H", 0.0, 0.8333, 0.3441], ["H", 0.0, 0.3333, 0.3441], ["Si", 0.9943, 0.4995, 0.0022], ["Si", 0.1666, 0.8346, 0.9986], ["Si", 0.0028, 0.0019, 0.9996], ["Si", 0.1676, 0.3357, 0.0019], ["Si", 0.3355, 0.6693, 0.0004], ["Si", 0.3341, 0.1664, 0.9998], ["Si", 0.5017, 0.4995, 0.0007], ["Si", 0.6691, 0.833, 0.9988], ["Si", 0.5039, 0.0021, 0.0008], ["Si", 0.6636, 0.334, 0.0011], ["Si", 0.8322, 0.665, 0.0007], ["Si", 0.8312, 0.1641, 0.9982], ["C", 0.1666, 0.6672, 0.0133], ["C", 0.3339, 0.9998, 0.0134], ["C", 0.1683, 0.1683, 0.0137], ["C", 0.3353, 0.5026, 0.0141], ["C", 0.5023, 0.8334, 0.0134], ["C", 0.4978, 0.3323, 0.0146], ["C", 0.6665, 0.6675, 0.0138], ["C", 0.8339, 0.0006, 0.0127], ["C", 0.6697, 0.1692, 0.0138], ["C", 0.8301, 0.499, 0.015], ["C", 0.0006, 0.834, 0.0135], ["C", 0.9969, 0.3312, 0.0137], ["Si", 0.1669, 0.6673, 0.0554], ["Si", 0.3331, 0.9999, 0.0552], ["Si", 0.167, 0.1667, 0.0555], ["Si", 0.3339, 0.5007, 0.0557], ["Si", 0.5004, 0.833, 0.0554], ["Si", 0.4994, 0.333, 0.0558], ["Si", 0.6666, 0.6672, 0.0554], ["Si", 0.8332, 0.0001, 0.0549], ["Si", 0.6677, 0.1672, 0.0554], ["Si", 0.8326, 0.4998, 0.0561], ["Si", 0.0004, 0.8337, 0.0552], ["Si", 0.9986, 0.3321, 0.0556], ["C", 0.1667, 0.5, 0.0692], ["C", 0.3333, 0.8333, 0.0692], ["C", 0.1667, 1.0, 0.0692], ["C", 0.3333, 0.3333, 0.0692], ["C", 0.5, 0.6667, 0.0692], ["C", 0.5, 0.1667, 0.0692], ["C", 0.6667, 0.5, 0.0692], ["C", 0.8333, 0.8333, 0.0692], ["C", 0.6667, 1.0, 0.0692], ["C", 0.8333, 0.3333, 0.0692], ["C", 0.0, 0.6667, 0.0692], ["C", 0.0, 0.1667, 0.0692], ["Si", 0.1667, 0.5, 0.1109], ["Si", 0.3333, 0.8333, 0.1109], ["Si", 0.1667, 1.0, 0.1109], ["Si", 0.3333, 0.3333, 0.1109], ["Si", 0.5, 0.6667, 0.1109], ["Si", 0.5, 0.1667, 0.1109], ["Si", 0.6667, 0.5, 0.1109], ["Si", 0.8333, 0.8333, 0.1109], ["Si", 0.6667, 1.0, 0.1109], ["Si", 0.8333, 0.3333, 0.1109], ["Si", 0.0, 0.6667, 0.1109], ["Si", 0.0, 0.1667, 0.1109], ["C", 0.1667, 0.6667, 0.1247], ["C", 0.3333, 0.0, 0.1247], ["C", 0.1667, 0.1667, 0.1247], ["C", 0.3333, 0.5, 0.1247], ["C", 0.5, 0.8333, 0.1247], ["C", 0.5, 0.3333, 0.1247], ["C", 0.6667, 0.6667, 0.1247], ["C", 0.8333, 0.0, 0.1247], ["C", 0.6667, 0.1667, 0.1247], ["C", 0.8333, 0.5, 0.1247], ["C", 0.0, 0.8333, 0.1247], ["C", 0.0, 0.3333, 0.1247], ["Si", 0.1667, 0.6667, 0.1663], ["Si", 0.3333, 0.0, 0.1663], ["Si", 0.1667, 0.1667, 0.1663], ["Si", 0.3333, 0.5, 0.1663], ["Si", 0.5, 0.8333, 0.1663], ["Si", 0.5, 0.3333, 0.1663], ["Si", 0.6667, 0.6667, 0.1663], ["Si", 0.8333, 0.0, 0.1663], ["Si", 0.6667, 0.1667, 0.1663], ["Si", 0.8333, 0.5, 0.1663], ["Si", 0.0, 0.8333, 0.1663], ["Si", 0.0, 0.3333, 0.1663], ["C", 1.0, 0.5, 0.18], ["C", 0.1667, 0.8333, 0.18], ["C", 0.0, 0.0, 0.18], ["C", 0.1667, 0.3333, 0.18], ["C", 0.3333, 0.6667, 0.18], ["C", 0.3333, 0.1667, 0.18], ["C", 0.5, 0.5, 0.18], ["C", 0.6667, 0.8333, 0.18], ["C", 0.5, 1.0, 0.18], ["C", 0.6667, 0.3333, 0.18], ["C", 0.8333, 0.6667, 0.18], ["C", 0.8333, 0.1667, 0.18], ["Si", 1.0, 0.5, 0.2217], ["Si", 0.1667, 0.8333, 0.2217], ["Si", 0.0, 0.0, 0.2217], ["Si", 0.1667, 0.3333, 0.2217], ["Si", 0.3333, 0.6667, 0.2217], ["Si", 0.3333, 0.1667, 0.2217], ["Si", 0.5, 0.5, 0.2217], ["Si", 0.6667, 0.8333, 0.2217], ["Si", 0.5, 1.0, 0.2217], ["Si", 0.6667, 0.3333, 0.2217], ["Si", 0.8333, 0.6667, 0.2217], ["Si", 0.8333, 0.1667, 0.2217], ["C", 0.1667, 0.6667, 0.2356], ["C", 0.3333, 0.0, 0.2356], ["C", 0.1667, 0.1667, 0.2356], ["C", 0.3333, 0.5, 0.2356], ["C", 0.5, 0.8333, 0.2356], ["C", 0.5, 0.3333, 0.2356], ["C", 0.6667, 0.6667, 0.2356], ["C", 0.8333, 0.0, 0.2356], ["C", 0.6667, 0.1667, 0.2356], ["C", 0.8333, 0.5, 0.2356], ["C", 0.0, 0.8333, 0.2356], ["C", 0.0, 0.3333, 0.2356], ["H", 0.1667, 0.6667, 0.2592], ["H", 0.3333, 0.0, 0.2592], ["H", 0.1667, 0.1667, 0.2592], ["H", 0.3333, 0.5, 0.2592], ["H", 0.5, 0.8333, 0.2592], ["H", 0.5, 0.3333, 0.2592], ["H", 0.6667, 0.6667, 0.2592], ["H", 0.8333, 0.0, 0.2592], ["H", 0.6667, 0.1667, 0.2592], ["H", 0.8333, 0.5, 0.2592], ["H", 0.0, 0.8333, 0.2592], ["H", 0.0, 0.3333, 0.2592], ["O", 0.8392, 0.3658, 0.6857], ["O", 0.9753, 0.8356, 0.8621], ["O", 0.4885, 0.7498, 0.6896], ["La", 0.7983, 0.5658, 0.6809], ["O", 0.939, 0.2476, 0.8224], ["O", 0.8442, 0.6807, 0.6389], ["O", 0.6105, 0.0582, 0.7051], ["O", 0.3387, 0.1701, 0.9632], ["O", 0.6755, 0.3557, 0.6389], ["O", 0.0854, 0.4461, 0.9149], ["La", 0.1654, 0.42, 0.8244], ["Ga", 0.964, 0.326, 0.6585], ["O", 0.0825, 0.5342, 0.7896], ["O", 0.3028, 0.8781, 0.7225], ["La", 0.3051, 0.7348, 0.7649], ["O", 0.7576, 0.3642, 0.794], ["Ga", 0.9654, 0.3971, 0.7162], ["Ga", 0.2914, 0.4766, 0.7173], ["O", 0.3444, 0.1863, 0.6394], ["O", 0.9262, 0.5503, 0.736], ["O", 0.2297, 0.2978, 0.7363], ["O", 0.5405, 0.4601, 0.7724], ["Ga", 0.3861, 0.2857, 0.7546], ["O", 0.8137, 0.2059, 0.8884], ["La", 0.5476, 0.1855, 0.6718], ["La", 0.7695, 0.2985, 0.8462], ["O", 0.9058, 0.2854, 0.7503], ["O", 0.1681, 0.7555, 0.8974], ["O", 0.7801, 0.5406, 0.8438], ["La", 0.9494, 0.8117, 0.9315], ["O", 0.9871, 0.494, 0.9659], ["O", 0.3495, 0.6171, 0.8804], ["Ga", 0.6599, 0.4623, 0.8043], ["O", 0.1551, 0.2395, 0.8636], ["O", 0.5039, 0.492, 0.9646], ["La", 0.392, 0.0601, 0.8051], ["O", 0.0492, 0.5103, 0.8532], ["O", 0.543, 0.2403, 0.9116], ["Ga", 0.5946, 0.6362, 0.7516], ["O", 0.3186, 0.7366, 0.8188], ["Ga", 0.1548, 0.5107, 0.9513], ["O", 0.1634, 0.5448, 0.713], ["La", 0.7238, 0.9469, 0.6847], ["O", 0.3788, 0.3731, 0.9149], ["La", 0.1181, 0.1995, 0.9248], ["La", 0.0405, 0.6921, 0.8208], ["Ga", 0.0795, 0.9314, 0.6639], ["O", 0.012, 0.264, 0.6936], ["O", 0.9865, 0.9945, 0.6398], ["La", 0.2588, 0.7516, 0.6787], ["O", 0.1938, 0.0349, 0.9063], ["O", 0.4062, 0.5948, 0.7463], ["Ga", 0.1583, 0.9024, 0.8768], ["O", 0.8281, 0.6542, 0.9654], ["O", 0.8237, 0.1596, 0.6404], ["La", 0.4896, 0.8412, 0.8534], ["O", 0.7191, 0.6489, 0.9035], ["O", 0.1721, 0.8558, 0.6401], ["O", 0.4926, 0.9946, 0.641], ["O", 0.6387, 0.7932, 0.7769], ["Ga", 0.0757, 0.1546, 0.7147], ["Ga", 0.4883, 0.3276, 0.9429], ["Ga", 0.7307, 0.9837, 0.9342], ["O", 0.6832, 0.7657, 0.8448], ["La", 0.7685, 0.0764, 0.781], ["O", 0.2948, 0.1787, 0.7862], ["O", 0.0143, 0.5016, 0.6403], ["O", 0.1768, 0.1125, 0.6858], ["O", 0.1666, 0.3515, 0.9658], ["Ga", 0.7578, 0.7925, 0.8059], ["O", 0.7251, 0.6724, 0.7221], ["Ga", 0.4731, 0.0437, 0.7322], ["O", 0.1475, 0.3239, 0.6389], ["Ga", 0.91, 0.4422, 0.7691], ["O", 0.5109, 0.9975, 0.7687], ["O", 0.6735, 0.8313, 0.9622], ["Ga", 0.4754, 0.6317, 0.6588], ["O", 0.5061, 0.501, 0.6379], ["La", 0.8021, 0.3311, 0.927], ["O", 0.5204, 0.006, 0.9655], ["O", 0.6493, 0.8102, 0.6401], ["Ga", 0.1653, 0.5852, 0.8857], ["Ga", 0.267, 0.2802, 0.6613], ["O", 0.6521, 0.3361, 0.9651], ["O", 0.8954, 0.9821, 0.8075], ["La", 0.9131, 0.0615, 0.857], ["La", 0.3853, 0.2535, 0.872], ["O", 0.5309, 0.3056, 0.8303], ["O", 0.3326, 0.6539, 0.6386], ["O", 0.1556, 0.8395, 0.7825], ["O", 0.4698, 0.2151, 0.7278], ["O", 0.5632, 0.8968, 0.9108], ["O", 0.6356, 0.0542, 0.8276], ["O", 0.8246, 0.1569, 0.9603], ["O", 0.8817, 0.9923, 0.9116], ["O", 0.3677, 0.4475, 0.6838], ["La", 0.5064, 0.6382, 0.9229], ["La", 0.3734, 0.9676, 0.9293], ["O", 0.33, 0.6625, 0.963], ["O", 0.012, 0.0108, 0.9638], ["O", 0.8147, 0.6644, 0.7921], ["O", 0.1684, 0.8384, 0.9626], ["La", 0.9745, 0.8031, 0.7434], ["Ga", 0.7744, 0.6812, 0.8655], ["O", 0.3251, 0.9961, 0.8557], ["O", 0.9188, 0.991, 0.7269], ["O", 0.0189, 0.7877, 0.6918]]}, "structure_after_r2scan": {"lattice_angstrom": [[9.228, 5.328, 0.0], [-9.228, 5.328, 0.0], [0.0, 0.0, 45.426]], "sites_fractional": [["Si", 0.0024, 0.501, 0.6038], ["Si", 0.166, 0.8373, 0.6032], ["Si", 0.9955, 0.9971, 0.6037], ["Si", 0.1635, 0.33, 0.6024], ["Si", 0.3318, 0.6623, 0.6021], ["Si", 0.336, 0.1686, 0.6031], ["Si", 0.5015, 0.498, 0.6018], ["Si", 0.6623, 0.8261, 0.6044], ["Si", 0.4941, 0.9919, 0.6041], ["Si", 0.6695, 0.3397, 0.603], ["Si", 0.8348, 0.6682, 0.603], ["Si", 0.8277, 0.1624, 0.6039], ["C", 0.1671, 0.6689, 0.5902], ["C", 0.3333, 0.0006, 0.5897], ["C", 0.1655, 0.1642, 0.5899], ["C", 0.3314, 0.4961, 0.5889], ["C", 0.4988, 0.8298, 0.5894], ["C", 0.5009, 0.3328, 0.5887], ["C", 0.667, 0.6654, 0.589], ["C", 0.8288, 0.9968, 0.5905], ["C", 0.6626, 0.1648, 0.5908], ["C", 0.8371, 0.5023, 0.5893], ["C", 0.0, 0.8345, 0.5891], ["C", 0.9969, 0.3308, 0.5898], ["Si", 0.1665, 0.6673, 0.5481], ["Si", 0.3334, 0.0003, 0.548], ["Si", 0.1665, 0.1659, 0.548], ["Si", 0.333, 0.4991, 0.5476], ["Si", 0.5001, 0.8329, 0.548], ["Si", 0.5002, 0.3331, 0.5476], ["Si", 0.6669, 0.6666, 0.5478], ["Si", 0.8321, 0.9989, 0.5484], ["Si", 0.6656, 0.1661, 0.5485], ["Si", 0.8343, 0.5005, 0.548], ["Si", 0.0001, 0.8336, 0.5478], ["Si", 0.999, 0.3327, 0.548], ["C", 0.1667, 0.5, 0.5341], ["C", 0.3333, 0.8333, 0.5341], ["C", 0.1667, 1.0, 0.5341], ["C", 0.3333, 0.3333, 0.5341], ["C", 0.5, 0.6667, 0.5341], ["C", 0.5, 0.1667, 0.5341], ["C", 0.6667, 0.5, 0.5341], ["C", 0.8333, 0.8333, 0.5341], ["C", 0.6667, 1.0, 0.5341], ["C", 0.8333, 0.3333, 0.5341], ["C", 0.0, 0.6667, 0.5341], ["C", 0.0, 0.1667, 0.5341], ["Si", 0.1667, 0.5, 0.4924], ["Si", 0.3333, 0.8333, 0.4924], ["Si", 0.1667, 1.0, 0.4924], ["Si", 0.3333, 0.3333, 0.4924], ["Si", 0.5, 0.6667, 0.4924], ["Si", 0.5, 0.1667, 0.4924], ["Si", 0.6667, 0.5, 0.4924], ["Si", 0.8333, 0.8333, 0.4924], ["Si", 0.6667, 1.0, 0.4924], ["Si", 0.8333, 0.3333, 0.4924], ["Si", 0.0, 0.6667, 0.4924], ["Si", 0.0, 0.1667, 0.4924], ["C", 0.1667, 0.6667, 0.4785], ["C", 0.3333, 0.0, 0.4785], ["C", 0.1667, 0.1667, 0.4785], ["C", 0.3333, 0.5, 0.4785], ["C", 0.5, 0.8333, 0.4785], ["C", 0.5, 0.3333, 0.4785], ["C", 0.6667, 0.6667, 0.4785], ["C", 0.8333, 0.0, 0.4785], ["C", 0.6667, 0.1667, 0.4785], ["C", 0.8333, 0.5, 0.4785], ["C", 0.0, 0.8333, 0.4785], ["C", 0.0, 0.3333, 0.4785], ["Si", 0.1667, 0.6667, 0.437], ["Si", 0.3333, 0.0, 0.437], ["Si", 0.1667, 0.1667, 0.437], ["Si", 0.3333, 0.5, 0.437], ["Si", 0.5, 0.8333, 0.437], ["Si", 0.5, 0.3333, 0.437], ["Si", 0.6667, 0.6667, 0.437], ["Si", 0.8333, 0.0, 0.437], ["Si", 0.6667, 0.1667, 0.437], ["Si", 0.8333, 0.5, 0.437], ["Si", 0.0, 0.8333, 0.437], ["Si", 0.0, 0.3333, 0.437], ["C", 1.0, 0.5, 0.4233], ["C", 0.1667, 0.8333, 0.4233], ["C", 0.0, 0.0, 0.4233], ["C", 0.1667, 0.3333, 0.4233], ["C", 0.3333, 0.6667, 0.4233], ["C", 0.3333, 0.1667, 0.4233], ["C", 0.5, 0.5, 0.4233], ["C", 0.6667, 0.8333, 0.4233], ["C", 0.5, 1.0, 0.4233], ["C", 0.6667, 0.3333, 0.4233], ["C", 0.8333, 0.6667, 0.4233], ["C", 0.8333, 0.1667, 0.4233], ["Si", 1.0, 0.5, 0.3816], ["Si", 0.1667, 0.8333, 0.3816], ["Si", 0.0, 0.0, 0.3816], ["Si", 0.1667, 0.3333, 0.3816], ["Si", 0.3333, 0.6667, 0.3816], ["Si", 0.3333, 0.1667, 0.3816], ["Si", 0.5, 0.5, 0.3816], ["Si", 0.6667, 0.8333, 0.3816], ["Si", 0.5, 1.0, 0.3816], ["Si", 0.6667, 0.3333, 0.3816], ["Si", 0.8333, 0.6667, 0.3816], ["Si", 0.8333, 0.1667, 0.3816], ["C", 0.1667, 0.6667, 0.3677], ["C", 0.3333, 0.0, 0.3677], ["C", 0.1667, 0.1667, 0.3677], ["C", 0.3333, 0.5, 0.3677], ["C", 0.5, 0.8333, 0.3677], ["C", 0.5, 0.3333, 0.3677], ["C", 0.6667, 0.6667, 0.3677], ["C", 0.8333, 0.0, 0.3677], ["C", 0.6667, 0.1667, 0.3677], ["C", 0.8333, 0.5, 0.3677], ["C", 0.0, 0.8333, 0.3677], ["C", 0.0, 0.3333, 0.3677], ["H", 0.1667, 0.6667, 0.3441], ["H", 0.3333, 0.0, 0.3441], ["H", 0.1667, 0.1667, 0.3441], ["H", 0.3333, 0.5, 0.3441], ["H", 0.5, 0.8333, 0.3441], ["H", 0.5, 0.3333, 0.3441], ["H", 0.6667, 0.6667, 0.3441], ["H", 0.8333, 0.0, 0.3441], ["H", 0.6667, 0.1667, 0.3441], ["H", 0.8333, 0.5, 0.3441], ["H", 0.0, 0.8333, 0.3441], ["H", 0.0, 0.3333, 0.3441], ["Si", 0.9942, 0.4991, 0.0018], ["Si", 0.1664, 0.8338, 0.9982], ["Si", 0.0026, 0.0025, 0.9996], ["Si", 0.1674, 0.3357, 0.0018], ["Si", 0.3359, 0.669, 0.0004], ["Si", 0.3339, 0.1665, 0.9998], ["Si", 0.5018, 0.4993, 0.0007], ["Si", 0.6694, 0.833, 0.9988], ["Si", 0.5043, 0.002, 0.0006], ["Si", 0.6638, 0.3338, 0.001], ["Si", 0.8323, 0.6648, 0.0003], ["Si", 0.8312, 0.1643, 0.9981], ["C", 0.1664, 0.6667, 0.0132], ["C", 0.3339, 0.9995, 0.0131], ["C", 0.1683, 0.1686, 0.0137], ["C", 0.3354, 0.5023, 0.0141], ["C", 0.5025, 0.8334, 0.0134], ["C", 0.4982, 0.3323, 0.0146], ["C", 0.6668, 0.6674, 0.0137], ["C", 0.8338, 0.0006, 0.0127], ["C", 0.6696, 0.1691, 0.0137], ["C", 0.8306, 0.499, 0.0148], ["C", 0.0009, 0.8343, 0.0133], ["C", 0.997, 0.3313, 0.0136], ["Si", 0.1667, 0.6671, 0.0552], ["Si", 0.333, 0.9997, 0.055], ["Si", 0.1671, 0.1668, 0.0554], ["Si", 0.334, 0.5006, 0.0556], ["Si", 0.5004, 0.8328, 0.0552], ["Si", 0.4994, 0.3328, 0.0557], ["Si", 0.6667, 0.6671, 0.0553], ["Si", 0.833, 0.0, 0.0548], ["Si", 0.6677, 0.1673, 0.0553], ["Si", 0.8326, 0.4997, 0.0559], ["Si", 0.0003, 0.8335, 0.0549], ["Si", 0.9984, 0.3319, 0.0554], ["C", 0.1667, 0.5, 0.0692], ["C", 0.3333, 0.8333, 0.0692], ["C", 0.1667, 1.0, 0.0692], ["C", 0.3333, 0.3333, 0.0692], ["C", 0.5, 0.6667, 0.0692], ["C", 0.5, 0.1667, 0.0692], ["C", 0.6667, 0.5, 0.0692], ["C", 0.8333, 0.8333, 0.0692], ["C", 0.6667, 1.0, 0.0692], ["C", 0.8333, 0.3333, 0.0692], ["C", 0.0, 0.6667, 0.0692], ["C", 0.0, 0.1667, 0.0692], ["Si", 0.1667, 0.5, 0.1109], ["Si", 0.3333, 0.8333, 0.1109], ["Si", 0.1667, 1.0, 0.1109], ["Si", 0.3333, 0.3333, 0.1109], ["Si", 0.5, 0.6667, 0.1109], ["Si", 0.5, 0.1667, 0.1109], ["Si", 0.6667, 0.5, 0.1109], ["Si", 0.8333, 0.8333, 0.1109], ["Si", 0.6667, 1.0, 0.1109], ["Si", 0.8333, 0.3333, 0.1109], ["Si", 0.0, 0.6667, 0.1109], ["Si", 0.0, 0.1667, 0.1109], ["C", 0.1667, 0.6667, 0.1247], ["C", 0.3333, 0.0, 0.1247], ["C", 0.1667, 0.1667, 0.1247], ["C", 0.3333, 0.5, 0.1247], ["C", 0.5, 0.8333, 0.1247], ["C", 0.5, 0.3333, 0.1247], ["C", 0.6667, 0.6667, 0.1247], ["C", 0.8333, 0.0, 0.1247], ["C", 0.6667, 0.1667, 0.1247], ["C", 0.8333, 0.5, 0.1247], ["C", 0.0, 0.8333, 0.1247], ["C", 0.0, 0.3333, 0.1247], ["Si", 0.1667, 0.6667, 0.1663], ["Si", 0.3333, 0.0, 0.1663], ["Si", 0.1667, 0.1667, 0.1663], ["Si", 0.3333, 0.5, 0.1663], ["Si", 0.5, 0.8333, 0.1663], ["Si", 0.5, 0.3333, 0.1663], ["Si", 0.6667, 0.6667, 0.1663], ["Si", 0.8333, 0.0, 0.1663], ["Si", 0.6667, 0.1667, 0.1663], ["Si", 0.8333, 0.5, 0.1663], ["Si", 0.0, 0.8333, 0.1663], ["Si", 0.0, 0.3333, 0.1663], ["C", 1.0, 0.5, 0.18], ["C", 0.1667, 0.8333, 0.18], ["C", 0.0, 0.0, 0.18], ["C", 0.1667, 0.3333, 0.18], ["C", 0.3333, 0.6667, 0.18], ["C", 0.3333, 0.1667, 0.18], ["C", 0.5, 0.5, 0.18], ["C", 0.6667, 0.8333, 0.18], ["C", 0.5, 1.0, 0.18], ["C", 0.6667, 0.3333, 0.18], ["C", 0.8333, 0.6667, 0.18], ["C", 0.8333, 0.1667, 0.18], ["Si", 1.0, 0.5, 0.2217], ["Si", 0.1667, 0.8333, 0.2217], ["Si", 0.0, 0.0, 0.2217], ["Si", 0.1667, 0.3333, 0.2217], ["Si", 0.3333, 0.6667, 0.2217], ["Si", 0.3333, 0.1667, 0.2217], ["Si", 0.5, 0.5, 0.2217], ["Si", 0.6667, 0.8333, 0.2217], ["Si", 0.5, 1.0, 0.2217], ["Si", 0.6667, 0.3333, 0.2217], ["Si", 0.8333, 0.6667, 0.2217], ["Si", 0.8333, 0.1667, 0.2217], ["C", 0.1667, 0.6667, 0.2356], ["C", 0.3333, 0.0, 0.2356], ["C", 0.1667, 0.1667, 0.2356], ["C", 0.3333, 0.5, 0.2356], ["C", 0.5, 0.8333, 0.2356], ["C", 0.5, 0.3333, 0.2356], ["C", 0.6667, 0.6667, 0.2356], ["C", 0.8333, 0.0, 0.2356], ["C", 0.6667, 0.1667, 0.2356], ["C", 0.8333, 0.5, 0.2356], ["C", 0.0, 0.8333, 0.2356], ["C", 0.0, 0.3333, 0.2356], ["H", 0.1667, 0.6667, 0.2592], ["H", 0.3333, 0.0, 0.2592], ["H", 0.1667, 0.1667, 0.2592], ["H", 0.3333, 0.5, 0.2592], ["H", 0.5, 0.8333, 0.2592], ["H", 0.5, 0.3333, 0.2592], ["H", 0.6667, 0.6667, 0.2592], ["H", 0.8333, 0.0, 0.2592], ["H", 0.6667, 0.1667, 0.2592], ["H", 0.8333, 0.5, 0.2592], ["H", 0.0, 0.8333, 0.2592], ["H", 0.0, 0.3333, 0.2592], ["O", 0.8475, 0.3637, 0.6852], ["O", 0.9815, 0.8413, 0.863], ["O", 0.4802, 0.7338, 0.6902], ["La", 0.794, 0.5553, 0.6789], ["O", 0.955, 0.2366, 0.8188], ["O", 0.8432, 0.6787, 0.6385], ["O", 0.6308, 0.0474, 0.7081], ["O", 0.3381, 0.1704, 0.9633], ["O", 0.6784, 0.3612, 0.6387], ["O", 0.1008, 0.4592, 0.9138], ["La", 0.1796, 0.4098, 0.8221], ["Ga", 0.9756, 0.3246, 0.6583], ["O", 0.0866, 0.5316, 0.7907], ["O", 0.3181, 0.8817, 0.7198], ["La", 0.3006, 0.7416, 0.7628], ["O", 0.7469, 0.3405, 0.7918], ["Ga", 0.9685, 0.3983, 0.7165], ["Ga", 0.2857, 0.4717, 0.7177], ["O", 0.3445, 0.179, 0.6397], ["O", 0.9168, 0.5389, 0.7368], ["O", 0.239, 0.2908, 0.7364], ["O", 0.5462, 0.4465, 0.7621], ["Ga", 0.4081, 0.2763, 0.742], ["O", 0.8224, 0.214, 0.8881], ["La", 0.5873, 0.1715, 0.6696], ["La", 0.8065, 0.3109, 0.8446], ["O", 0.9241, 0.2882, 0.7508], ["O", 0.2103, 0.775, 0.8894], ["O", 0.8235, 0.5355, 0.8538], ["La", 0.9483, 0.8179, 0.9317], ["O", 0.9876, 0.493, 0.9653], ["O", 0.3674, 0.6111, 0.8773], ["Ga", 0.6506, 0.445, 0.7956], ["O", 0.1654, 0.2387, 0.8603], ["O", 0.5042, 0.4914, 0.9647], ["La", 0.4458, 0.0746, 0.8056], ["O", 0.0763, 0.507, 0.8508], ["O", 0.5405, 0.2387, 0.9116], ["Ga", 0.5858, 0.6318, 0.7471], ["O", 0.3363, 0.7914, 0.8177], ["Ga", 0.1563, 0.5125, 0.9513], ["O", 0.165, 0.5491, 0.7137], ["La", 0.7197, 0.9114, 0.6884], ["O", 0.3787, 0.3735, 0.9152], ["La", 0.1219, 0.2007, 0.9252], ["La", 0.0647, 0.7025, 0.8226], ["Ga", 0.0783, 0.9276, 0.6635], ["O", 0.0273, 0.2726, 0.6944], ["O", 0.9852, 0.9911, 0.6398], ["La", 0.2606, 0.7506, 0.6771], ["O", 0.1922, 0.0306, 0.9079], ["O", 0.3967, 0.5892, 0.7477], ["Ga", 0.1693, 0.9179, 0.8757], ["O", 0.8299, 0.6558, 0.965], ["O", 0.8238, 0.163, 0.6407], ["La", 0.5056, 0.8411, 0.8544], ["O", 0.7208, 0.655, 0.9041], ["O", 0.1679, 0.8502, 0.6398], ["O", 0.4802, 0.974, 0.6401], ["O", 0.6541, 0.7809, 0.7748], ["Ga", 0.0764, 0.1536, 0.7154], ["Ga", 0.4886, 0.327, 0.9432], ["Ga", 0.7333, 0.986, 0.9342], ["O", 0.6872, 0.749, 0.8445], ["La", 0.7878, 0.0647, 0.7766], ["O", 0.364, 0.1134, 0.7623], ["O", 0.0167, 0.4988, 0.6401], ["O", 0.1688, 0.105, 0.6861], ["O", 0.1663, 0.3523, 0.9656], ["Ga", 0.7596, 0.7743, 0.8061], ["O", 0.715, 0.6836, 0.7166], ["Ga", 0.481, 0.0515, 0.7323], ["O", 0.1506, 0.3198, 0.6392], ["Ga", 0.9143, 0.437, 0.7701], ["O", 0.5346, 0.9903, 0.7664], ["O", 0.6759, 0.8322, 0.962], ["Ga", 0.4698, 0.6219, 0.6585], ["O", 0.5005, 0.4935, 0.6377], ["La", 0.8021, 0.3323, 0.9266], ["O", 0.5222, 0.0056, 0.9654], ["O", 0.6451, 0.8043, 0.6405], ["Ga", 0.187, 0.5893, 0.8835], ["Ga", 0.2711, 0.2733, 0.6618], ["O", 0.652, 0.335, 0.9649], ["O", 0.9034, 0.9625, 0.8062], ["La", 0.9253, 0.054, 0.8549], ["La", 0.4017, 0.2718, 0.871], ["O", 0.525, 0.3316, 0.8248], ["O", 0.3306, 0.6476, 0.6382], ["O", 0.1243, 0.807, 0.7783], ["O", 0.5028, 0.2285, 0.7136], ["O", 0.5675, 0.898, 0.9102], ["O", 0.6513, 0.0543, 0.8285], ["O", 0.8258, 0.1584, 0.9601], ["O", 0.8846, 0.9977, 0.9109], ["O", 0.3645, 0.4399, 0.6847], ["La", 0.5095, 0.6393, 0.9237], ["La", 0.3745, 0.9703, 0.93], ["O", 0.3317, 0.6628, 0.9629], ["O", 0.012, 0.0134, 0.9638], ["O", 0.8075, 0.6358, 0.7953], ["O", 0.1686, 0.8362, 0.962], ["La", 0.9667, 0.7942, 0.7429], ["Ga", 0.7848, 0.6727, 0.8665], ["O", 0.315, 0.0334, 0.8511], ["O", 0.921, 0.9988, 0.7315], ["O", 0.0133, 0.7844, 0.6917]]}, "definitions": "The barrier for holes is the channel's valence edge less the insulator's, and that for electrons is the insulator's conduction edge less the channel's. By our own rule, the glass's valence edge passes over one filled level for every 20 anions, which in oxides usually puts it 0.2 to 0.7 eV under the highest, and with nitrogen can put it further. Its conduction edge passes over up to as many empty levels that are spread over fewer than ten atoms.", "run_times": ["r²SCAN and HSE06 on the channel's crystal (8 atoms): 8 s on 16 vCPUs (Intel Xeon).", "melt, quench and vibrations of the glass with PET-MAD, 6 runs (105 atoms): 1,977 to 2,139 s each on 4 vCPUs (AMD EPYC).", "r²SCAN relaxation of the glass in the DFT code, 6 runs (105 atoms): 121 to 1,697 s each on 16 vCPUs (AMD EPYC).", "levels of the glass in the DFT code, once with HSE06 and twice with dielectric-dependent PBE0, 6 runs (105 atoms): 342 to 593 s each on 16 vCPUs (AMD EPYC, Intel Xeon).", "melt and quench of the insulator on the channel with PET-MAD, 10 runs (275 atoms): 693 to 1,661 s each on 16 vCPUs (AMD EPYC, Intel Xeon).", "r²SCAN relaxation of the stack in the DFT code, 10 runs (371 atoms): 341 to 852 s each on 16 vCPUs (AMD EPYC, Intel Xeon)."]}